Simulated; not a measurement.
{"formula": "La2Au12Al7", "space_group": "P-6", "property": "electric field gradients and quadrupole couplings", "method": {"name": "r²SCAN", "program": "dft", "known_error": "These runs use's own PAW data, which differ from the ground state's."}, "notes": ["The gradients are for atoms at rest. Vzz is the tensor's principal value of largest size. A coupling is the size of eQVzz/h, for the isotope's tabulated quadrupole moment Q (Stone, IAEA, INDC(NDS)-0833, 2021). A site's number counts its element's sites in the structure's order.", "Spin–orbit coupling is left out, which can move the gradients at and beside Au. In our tests it moved some heavy elements' by next to nothing, and Bi's in Bi₂Se₃ by over half."], "caution": "Some of these results are doubtful; see the notes after them.", "structure": {"cell": {"a": 10.168, "c": 4.387}, "sites": [["La", "1a", 0, 0, 0], ["La", "1d", "1/3", "2/3", 0.5], ["Au", "3j", 0.165, 0.3974, 0], ["Au", "3j", 0.3712, 0.1711, 0], ["Au", "3k", 0.016, 0.7661, 0.5], ["Au", "3k", 0.563, 0.4312, 0.5], ["Al", "1e", "2/3", "1/3", 0], ["Al", "3j", 0.0231, 0.5531, 0], ["Al", "3k", 0.2756, 0.0079, 0.5]], "relaxed_in": "r²SCAN", "starting_structure": "a calculated one from the Alexandria database"}, "values": {"sites": {"La1": {"Vzz_1e21_V_per_m2": 1.84, "asymmetry": 0.0, "isotope": "139La", "quadrupole_coupling_size_MHz": 9.18, "highest_NQR_line_MHz": 1.97}, "La2": {"Vzz_1e21_V_per_m2": -10.5, "asymmetry": 0.0, "isotope": "139La", "quadrupole_coupling_size_MHz": 52.2, "highest_NQR_line_MHz": 11.2}, "Au1": {"Vzz_1e21_V_per_m2": 4.19, "asymmetry": 0.94, "Vzz_axis": "at right angles to c (towards a neighbouring Al)", "isotope": "197Au", "quadrupole_coupling_size_MHz": 55.4, "highest_NQR_line_MHz": 31.5}, "Au2": {"Vzz_1e21_V_per_m2": -4.31, "asymmetry": 0.72, "Vzz_axis": "at right angles to c", "isotope": "197Au", "quadrupole_coupling_size_MHz": 57.0, "highest_NQR_line_MHz": 30.9}, "Au3": {"Vzz_1e21_V_per_m2": -8.33, "asymmetry": 0.31, "Vzz_axis": "at right angles to c", "isotope": "197Au", "quadrupole_coupling_size_MHz": 110, "highest_NQR_line_MHz": 55.9}, "Au4": {"Vzz_1e21_V_per_m2": 7.23, "asymmetry": 0.77, "Vzz_axis": "at right angles to c (towards a neighbouring Al)", "isotope": "197Au", "quadrupole_coupling_size_MHz": 95.6, "highest_NQR_line_MHz": 52.3}, "Al1": {"Vzz_1e21_V_per_m2": 0.45, "asymmetry": 0.0, "isotope": "27Al", "quadrupole_coupling_size_MHz": 1.6, "highest_NQR_line_MHz": 0.48}, "Al2": {"Vzz_1e21_V_per_m2": -0.93, "asymmetry": 0.94, "isotope": "27Al", "quadrupole_coupling_size_MHz": 3.3, "highest_NQR_line_MHz": 0.882}, "Al3": {"Vzz_1e21_V_per_m2": 1.26, "asymmetry": 0.62, "isotope": "27Al", "quadrupole_coupling_size_MHz": 4.47, "highest_NQR_line_MHz": 1.26}}}, "ground_state": {"method": "r²SCAN", "program": "dft", "energy_above_hull_meV_per_atom": 15, "magnetic_order": "none"}, "notes_on_the_results": {"notes": ["At Au1, a coarser mesh of k-points changes the gradient by 7%.", "By Löwdin's projections in the DFT code, Au2's d orbitals hold 9.62 electrons, and dxy + dx²−y² − (dxz + dyz)/2 − dz² is +0.04, with z along the axis of Vzz; Au3's d orbitals hold 9.63 electrons, and dxy + dx²−y² − (dxz + dyz)/2 − dz² is +0.03, with z along the axis of Vzz; Au4's d orbitals hold 9.63 electrons, and dxy + dx²−y² − (dxz + dyz)/2 − dz² is −0.03, with z along the axis of Vzz. These counts move charge from anions to cations, so they compare only between sites with like neighbours, and to about 0.03 electron. A positive imbalance makes Vzz more positive, but uneven p orbitals, which aren't counted, often outweigh it.", "The gradient at Au1, Au2, Au3 and Au4 is less sure than the known error says. Those of linear gold(I) were 11 to 38% too small, and those of square-planar gold(III) up to 1.9 mm/s off, most of all where the measured one is near zero.", "At La1, La2, Al1, Al2 and Al3, a coarser mesh of k-points may change the gradient by up to a quarter, or by 0.04 × 10²¹ V/m² where it is small.", "Where the asymmetry is near 1, Vzz's sign and axis say little."]}, "run_times": {"this_property": ["r²SCAN single point with electric field gradients (21 atoms, 735 k-points): 3.8 min on 4 vCPUs (Intel Xeon).", "r²SCAN single point with electric field gradients on a coarser k-mesh as a check (21 atoms, 275 k-points): 2.2 min on 4 vCPUs (Intel Xeon).", "r²SCAN single point (21 atoms, 275 k-points): 30 s on 16 vCPUs (Intel Xeon).", "Together these used 32 vCPU-minutes."]}}